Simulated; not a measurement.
{"material": "Os on α-Ga₂O₃(11-20)", "family": "contacts to zinc oxide and gallium oxide", "design": {"semiconductor": "alpha-Ga2O3", "face": "(11-20)", "contact": "Os"}, "name": "Os on α-Ga₂O₃(11-20)", "semiconductor": "alpha-Ga2O3", "semiconductor_face": "(11-20)", "contact": "Os", "contact_structure": "hcp", "contact_space_group": "P6_3/mmc", "spin": "none, so any magnetic order is left out", "terminating_element": null, "segregated_element": null, "method": "Periodic cells of alternating semiconductor and contact, each with two interfaces and its own orientation of the contact, which takes the strain. The learned potential PET-MAD chose each cell's endings and arrangement. Our DFT code then relaxed all but the semiconductor's middle in r²SCAN (PAW, 480 eV). A barrier joins r²SCAN's Fermi level to the bulk's HSE06 band edges through the electrostatic potential in that middle, with spin–orbit coupling in the valence edge. It and the interface energy are means of the cell's two interfaces. The interface energy is against the bulk semiconductor and the strained contact, whose strain energy is the learned potential's, at the chemical potentials given, which are in the middle of any range that is left free, and against the pure element for any added atoms. That with no reservoir has each cell at the potentials that favour it least, of those that the two crystals allow. A relaxation has settled once its forces are under 0.12 eV/Å and the next step promises under 0.03 eV, or once they are under 0.35 eV/Å and two steps have gained under 0.03 eV.", "check_against_measurements": {"summary": "This method failed its comparison with measurements on such contacts. Against published electron barriers of 28 contacts on ZnO and β-Ga₂O₃, it was 0.57 eV off (root mean square), and 0.28 eV too low on average. The difference between two contacts was 0.75 eV off, which is worse than the 0.25 eV of predicting none, as it makes barriers vary with the metal far more than measured ones do. Compounds and interface energies are unchecked. That comparison came before the search was made to favour stoichiometric faces, and a rerun of most of its cases was still worse than predicting none. The calculated gaps of ZnO and β-Ga₂O₃ are only 2.50 and 4.19 eV, against a measured 3.35 (as quoted in Allen's thesis, University of Canterbury, 2008) and 4.88 (as quoted by Mock et al., Physical Review B 96, 245205, 2017), so hole barriers are probably too low. So these values are this method's, and aren't known to be a real contact's.", "properties": {}}, "notes": ["every interface is clean and at 0 K; the search lets the outer 3 to 4 Å of each crystal mix, which for a reactive metal can take up most or all of the contact, as that may be only 11 Å thick", "the search is short and can miss the lowest arrangement, and the barriers have no image lowering or band bending", "the k-mesh is shifted to leave out the zone's centre, so states at a band's very edge aren't sampled; a negative barrier means that the Fermi level lies in the band, and its size is rough", "VASP supplied the band edges' small steps from the k-mesh to the true extrema, and the spin–orbit shift", "in choosing the cells, any more or less O than a stoichiometric face has was priced at whichever end of the semiconductor's range of chemical potentials favours it least"], "electron_barrier_eV": 1.3, "hole_barrier_eV": 3.33, "hse06_band_gap_eV": 4.62, "interface_energy_J_per_m2": 3.38, "interface_energy_with_no_reservoir_J_per_m2": 3.38, "values_are": "means over the cells", "cells_without_a_result": 0, "barrier_standard_error_eV": 0.3, "barrier_standard_error_is": "from these cells' scatter", "chemical_potentials_against_the_elements_eV": {"Ga": -2.59, "O": -1.72, "Os": 0.0}, "cells": [{"contact_face": "(0001)", "contact_strains_percent": [5.1, -5.5], "area_angstrom2": 38.7, "formula": "Ga32O48Os48", "electron_barrier_eV": 1.6, "hole_barrier_eV": 3.02, "interface_energy_J_per_m2": 3.25, "k_mesh": [6, 4, 1], "largest_force_eV_per_angstrom": 0.102, "relaxation_settled": true, "thickest_mixed_layer_angstrom": 0.0, "contact_atoms": 48, "contact_atoms_over_3.6_angstrom_from_the_semiconductors": 36, "structure_from_the_learned_potential": {"lattice_angstrom": [[5.325, 0.0, 0.0], [0.659, 7.264, 0.0], [-0.218, 3.285, 38.22]], "species": ["Os", "Os", "Os", "Os", "Os", "Os", "Os", "Os", "Os", "Os", "Os", "Os", "O", "O", "O", "Ga", "Ga", "Ga", "Ga", "O", "O", "O", "O", "O", "O", "Ga", "Ga", "Ga", "Ga", "O", "O", "O", "O", "O", "O", "Ga", "Ga", "Ga", "Ga", "O", "O", "O", "O", "O", "O", "Ga", "Ga", "Ga", "Ga", "O", "O", "O", "O", "O", "O", "Ga", "Ga", "Ga", "Ga", "O", "O", "O", "O", "O", "O", "Ga", "Ga", "Ga", "Ga", "O", "O", "O", "O", "O", "O", "Ga", "Ga", "Ga", "Ga", "O", "O", "O", "O", "O", "O", "Ga", "Ga", "Ga", "Ga", "O", "O", "O", "Os", "Os", "Os", "Os", "Os", "Os", "Os", "Os", "Os", "Os", "Os", "Os", "Os", "Os", "Os", "Os", "Os", "Os", "Os", "Os", "Os", "Os", "Os", "Os", "Os", "Os", "Os", "Os", "Os", "Os", "Os", "Os", "Os", "Os", "Os", "Os"], "cartesian_positions_angstrom": [[2.581, 3.404, -13.671], [1.497, 0.969, -13.678], [4.146, 0.98, -13.671], [3.711, 5.819, -13.668], [5.24, 3.422, -13.668], [1.054, 5.821, -13.643], [5.462, 1.817, -11.616], [3.886, 4.26, -11.55], [2.788, 1.81, -11.55], [5.009, 6.669, -11.548], [1.219, 4.226, -11.541], [2.352, 6.644, -11.539], [2.796, 1.817, -9.537], [5.11, 6.626, -9.488], [1.14, 4.277, -9.482], [4.464, 4.62, -9.017], [1.69, 6.201, -8.874], [4.231, 1.036, -8.618], [1.371, 2.603, -8.6], [4.772, 2.892, -8.041], [0.841, 0.746, -8.025], [3.166, 5.442, -7.862], [0.534, 5.47, -7.275], [3.499, 0.693, -6.94], [2.138, 2.939, -6.937], [4.401, 6.158, -6.273], [1.941, 4.731, -6.241], [1.632, 1.016, -6.206], [4.012, 2.604, -6.212], [3.88, 4.363, -5.508], [2.456, 6.529, -5.494], [5.487, 1.816, -5.282], [2.827, 1.816, -4.719], [1.2, 4.342, -4.509], [5.12, 6.55, -4.518], [1.357, 2.582, -3.738], [4.298, 1.05, -3.738], [4.627, 4.682, -3.738], [1.687, 6.214, -3.738], [0.873, 0.713, -2.982], [4.781, 2.919, -2.982], [3.157, 5.448, -2.76], [5.819, 5.448, -2.225], [3.536, 0.713, -2.003], [2.119, 2.919, -2.003], [4.349, 6.214, -1.246], [1.965, 4.682, -1.246], [1.635, 1.05, -1.246], [4.019, 2.582, -1.246], [3.865, 4.345, -0.489], [2.449, 6.551, -0.489], [5.49, 1.816, -0.267], [2.827, 1.816, 0.267], [1.203, 4.345, 0.489], [5.111, 6.551, 0.489], [1.357, 2.582, 1.246], [4.298, 1.05, 1.246], [4.627, 4.682, 1.246], [1.687, 6.214, 1.246], [0.873, 0.713, 2.003], [4.781, 2.919, 2.003], [3.157, 5.448, 2.225], [0.494, 5.448, 2.76], [3.536, 0.713, 2.982], [2.119, 2.919, 2.982], [4.349, 6.214, 3.738], [1.965, 4.682, 3.738], [1.635, 1.05, 3.738], [4.019, 2.582, 3.738], [3.864, 4.341, 4.507], [2.459, 6.549, 4.518], [5.489, 1.817, 4.72], [2.823, 1.815, 5.283], [1.217, 4.361, 5.51], [5.123, 6.53, 5.492], [1.348, 2.601, 6.215], [4.293, 1.016, 6.21], [4.609, 4.726, 6.234], [1.738, 6.159, 6.274], [4.795, 2.937, 6.94], [0.832, 0.692, 6.945], [3.208, 5.477, 7.259], [5.832, 5.439, 7.869], [3.492, 0.747, 8.023], [2.098, 2.893, 8.048], [4.019, 2.607, 8.602], [1.553, 1.038, 8.625], [4.328, 6.19, 8.843], [1.776, 4.61, 9.05], [2.445, 6.621, 9.483], [3.788, 4.28, 9.486], [5.436, 1.813, 9.54], [5.02, 6.638, 11.554], [2.368, 6.675, 11.543], [3.893, 4.241, 11.553], [5.457, 1.826, 11.554], [1.221, 4.251, 11.557], [2.788, 1.821, 11.622], [2.522, 5.082, 13.653], [3.009, 0.215, 13.669], [5.186, 5.089, 13.676], [0.339, 0.23, 13.671], [4.101, 2.659, 13.678], [1.429, 2.66, 13.69], [5.483, 1.833, 15.863], [1.251, 4.265, 15.858], [2.375, 6.675, 15.861], [2.822, 1.831, 15.862], [3.913, 4.265, 15.862], [5.038, 6.676, 15.865], [1.442, 2.663, 18.025], [2.543, 5.086, 18.029], [2.998, 0.24, 18.029], [4.104, 2.664, 18.024], [5.205, 5.085, 18.03], [0.336, 0.239, 18.029], [5.484, 1.838, 20.196], [1.262, 4.259, 20.2], [2.367, 6.683, 20.199], [2.822, 1.839, 20.196], [3.925, 4.26, 20.202], [5.03, 6.683, 20.199], [1.449, 2.658, 22.366], [2.547, 5.087, 22.363], [2.989, 0.249, 22.363], [4.113, 2.659, 22.366], [5.21, 5.089, 22.365], [0.326, 0.25, 22.364]]}, "structure_relaxed_in_r2scan": {"lattice_angstrom": [[5.325, 0.0, 0.0], [0.659, 7.264, 0.0], [-0.212, 3.262, 38.119]], "species": ["Os", "Os", "Os", "Os", "Os", "Os", "Os", "Os", "Os", "Os", "Os", "Os", "O", "O", "O", "Ga", "Ga", "Ga", "Ga", "O", "O", "O", "O", "O", "O", "Ga", "Ga", "Ga", "Ga", "O", "O", "O", "O", "O", "O", "Ga", "Ga", "Ga", "Ga", "O", "O", "O", "O", "O", "O", "Ga", "Ga", "Ga", "Ga", "O", "O", "O", "O", "O", "O", "Ga", "Ga", "Ga", "Ga", "O", "O", "O", "O", "O", "O", "Ga", "Ga", "Ga", "Ga", "O", "O", "O", "O", "O", "O", "Ga", "Ga", "Ga", "Ga", "O", "O", "O", "O", "O", "O", "Ga", "Ga", "Ga", "Ga", "O", "O", "O", "Os", "Os", "Os", "Os", "Os", "Os", "Os", "Os", "Os", "Os", "Os", "Os", "Os", "Os", "Os", "Os", "Os", "Os", "Os", "Os", "Os", "Os", "Os", "Os", "Os", "Os", "Os", "Os", "Os", "Os", "Os", "Os", "Os", "Os", "Os", "Os"], "cartesian_positions_angstrom": [[2.566, 3.405, -13.645], [1.466, 0.971, -13.66], [4.123, 0.997, -13.636], [3.677, 5.823, -13.657], [5.222, 3.418, -13.64], [1.031, 5.828, -13.628], [5.451, 1.799, -11.607], [3.874, 4.263, -11.563], [2.766, 1.812, -11.545], [4.976, 6.672, -11.542], [1.204, 4.226, -11.538], [2.316, 6.652, -11.548], [2.786, 1.826, -9.529], [5.097, 6.633, -9.462], [1.133, 4.268, -9.458], [4.415, 4.595, -9.064], [1.671, 6.192, -8.868], [4.224, 1.038, -8.609], [1.363, 2.608, -8.577], [4.764, 2.885, -8.024], [0.841, 0.752, -8.003], [3.169, 5.436, -7.83], [0.552, 5.484, -7.239], [3.5, 0.696, -6.923], [2.137, 2.936, -6.914], [4.404, 6.152, -6.284], [1.954, 4.736, -6.241], [1.632, 1.01, -6.209], [4.014, 2.602, -6.213], [3.885, 4.358, -5.49], [2.464, 6.535, -5.469], [5.488, 1.813, -5.262], [2.828, 1.818, -4.699], [1.207, 4.344, -4.492], [5.119, 6.547, -4.503], [1.357, 2.582, -3.738], [4.298, 1.05, -3.738], [4.627, 4.682, -3.738], [1.687, 6.214, -3.738], [0.873, 0.713, -2.982], [4.781, 2.919, -2.982], [3.157, 5.448, -2.76], [5.819, 5.448, -2.225], [3.536, 0.713, -2.003], [2.119, 2.919, -2.003], [4.349, 6.214, -1.246], [1.965, 4.682, -1.246], [1.635, 1.05, -1.246], [4.019, 2.582, -1.246], [3.865, 4.345, -0.489], [2.449, 6.551, -0.489], [5.49, 1.816, -0.267], [2.827, 1.816, 0.267], [1.203, 4.345, 0.489], [5.111, 6.551, 0.489], [1.357, 2.582, 1.246], [4.298, 1.05, 1.246], [4.627, 4.682, 1.246], [1.687, 6.214, 1.246], [0.873, 0.713, 2.003], [4.781, 2.919, 2.003], [3.157, 5.448, 2.225], [0.494, 5.448, 2.76], [3.536, 0.713, 2.982], [2.119, 2.919, 2.982], [4.349, 6.214, 3.738], [1.965, 4.682, 3.738], [1.635, 1.05, 3.738], [4.019, 2.582, 3.738], [3.868, 4.344, 4.494], [2.454, 6.547, 4.503], [5.489, 1.819, 4.7], [2.822, 1.813, 5.264], [1.218, 4.359, 5.49], [5.121, 6.535, 5.472], [1.348, 2.604, 6.214], [4.289, 1.012, 6.213], [4.61, 4.735, 6.246], [1.735, 6.15, 6.283], [4.793, 2.935, 6.921], [0.832, 0.694, 6.921], [3.207, 5.485, 7.242], [5.825, 5.435, 7.835], [3.497, 0.751, 8.009], [2.097, 2.886, 8.024], [4.019, 2.608, 8.59], [1.554, 1.037, 8.604], [4.332, 6.196, 8.873], [1.756, 4.602, 9.066], [2.43, 6.636, 9.465], [3.787, 4.274, 9.467], [5.45, 1.827, 9.534], [5.006, 6.658, 11.554], [2.362, 6.684, 11.545], [3.906, 4.254, 11.553], [5.472, 1.832, 11.55], [1.235, 4.26, 11.575], [2.797, 1.834, 11.614], [2.529, 5.088, 13.64], [3.013, 0.23, 13.644], [5.198, 5.105, 13.663], [0.334, 0.242, 13.65], [4.113, 2.655, 13.646], [1.446, 2.668, 13.673], [5.492, 1.836, 15.824], [1.254, 4.276, 15.807], [2.375, 6.687, 15.813], [2.83, 1.84, 15.81], [3.917, 4.268, 15.817], [5.041, 6.686, 15.815], [1.446, 2.654, 17.988], [2.54, 5.075, 17.986], [3.001, 0.229, 17.988], [4.105, 2.652, 17.98], [5.206, 5.081, 17.989], [0.336, 0.228, 17.988], [5.475, 1.838, 20.14], [1.248, 4.258, 20.139], [2.357, 6.684, 20.141], [2.81, 1.833, 20.136], [3.914, 4.26, 20.148], [5.016, 6.682, 20.144], [1.435, 2.637, 22.319], [2.531, 5.073, 22.304], [2.974, 0.228, 22.316], [4.099, 2.644, 22.31], [5.193, 5.069, 22.318], [0.314, 0.229, 22.314]]}}, {"contact_face": "(10-10)", "contact_strains_percent": [5.1, 3.8], "area_angstrom2": 38.7, "formula": "Ga38O57Os36", "electron_barrier_eV": 1.0, "hole_barrier_eV": 3.63, "interface_energy_J_per_m2": 3.51, "rough_electron_barriers_at_the_semiconductors_upper_and_lower_faces_from_the_field_in_its_middle_eV": [0.49, 1.51], "k_mesh": [6, 4, 1], "largest_force_eV_per_angstrom": 0.076, "relaxation_settled": true, "thickest_mixed_layer_angstrom": 0.0, "contact_atoms": 36, "contact_atoms_over_3.6_angstrom_from_the_semiconductors": 24, "structure_from_the_learned_potential": {"lattice_angstrom": [[5.325, 0.0, 0.0], [0.659, 7.264, 0.0], [0.99, 2.62, 38.769]], "species": ["Os", "Os", "Os", "Os", "Os", "Os", "Os", "Os", "Os", "Os", "Os", "Os", "Ga", "Ga", "O", "O", "O", "O", "O", "O", "Ga", "Ga", "Ga", "Ga", "O", "O", "O", "O", "O", "O", "Ga", "Ga", "Ga", "Ga", "O", "O", "O", "O", "O", "O", "Ga", "Ga", "Ga", "Ga", "O", "O", "O", "O", "O", "O", "Ga", "Ga", "Ga", "Ga", "O", "O", "O", "O", "O", "O", "Ga", "Ga", "Ga", "Ga", "O", "O", "O", "O", "O", "O", "Ga", "Ga", "Ga", "Ga", "O", "O", "O", "O", "O", "O", "Ga", "Ga", "Ga", "Ga", "O", "O", "O", "O", "O", "O", "Ga", "Ga", "Ga", "Ga", "O", "O", "O", "O", "O", "O", "Ga", "Ga", "Ga", "O", "O", "Ga", "O", "Os", "Os", "Os", "Os", "Os", "Os", "Os", "Os", "Os", "Os", "Os", "Os", "Os", "Os", "Os", "Os", "Os", "Os", "Os", "Os", "Os", "Os", "Os", "Os"], "cartesian_positions_angstrom": [[2.63, 3.256, -15.642], [4.189, 0.826, -15.619], [1.045, 5.713, -15.618], [3.689, 5.692, -14.84], [5.27, 3.239, -14.839], [1.496, 0.826, -14.832], [1.822, 4.461, -13.416], [3.372, 2.022, -13.38], [5.564, 6.91, -13.343], [4.592, 4.569, -12.626], [3.026, 6.95, -12.552], [0.836, 2.106, -12.561], [2.035, 4.697, -11.05], [3.823, 2.248, -11.007], [2.464, 6.494, -10.688], [3.909, 4.162, -10.638], [0.31, 1.862, -10.638], [2.898, 1.675, -9.558], [5.28, 6.517, -9.47], [1.26, 4.259, -9.463], [4.699, 4.753, -8.843], [1.733, 6.288, -8.777], [1.376, 2.497, -8.748], [4.277, 0.865, -8.594], [4.818, 2.91, -8.076], [0.887, 0.748, -7.986], [3.19, 5.478, -7.876], [0.514, 5.43, -7.209], [2.162, 2.907, -7.009], [3.544, 0.68, -6.91], [1.952, 4.666, -6.245], [4.052, 2.61, -6.287], [4.37, 6.162, -6.215], [1.665, 1.058, -6.187], [3.865, 4.351, -5.509], [2.451, 6.532, -5.499], [5.489, 1.826, -5.281], [2.829, 1.826, -4.718], [1.199, 4.338, -4.506], [5.117, 6.544, -4.491], [1.357, 2.582, -3.738], [4.298, 1.05, -3.738], [4.627, 4.682, -3.738], [1.687, 6.214, -3.738], [0.873, 0.713, -2.982], [4.781, 2.919, -2.982], [3.157, 5.448, -2.76], [5.819, 5.448, -2.225], [3.536, 0.713, -2.003], [2.119, 2.919, -2.003], [4.349, 6.214, -1.246], [1.965, 4.682, -1.246], [1.635, 1.05, -1.246], [4.019, 2.582, -1.246], [3.865, 4.345, -0.489], [2.449, 6.551, -0.489], [5.49, 1.816, -0.267], [2.827, 1.816, 0.267], [1.203, 4.345, 0.489], [5.111, 6.551, 0.489], [1.357, 2.582, 1.246], [4.298, 1.05, 1.246], [4.627, 4.682, 1.246], [1.687, 6.214, 1.246], [0.873, 0.713, 2.003], [4.781, 2.919, 2.003], [3.157, 5.448, 2.225], [0.494, 5.448, 2.76], [3.536, 0.713, 2.982], [2.119, 2.919, 2.982], [4.349, 6.214, 3.738], [1.965, 4.682, 3.738], [1.635, 1.05, 3.738], [4.019, 2.582, 3.738], [3.858, 4.339, 4.523], [2.446, 6.55, 4.503], [5.49, 1.824, 4.732], [2.826, 1.817, 5.283], [1.201, 4.358, 5.505], [5.091, 6.547, 5.509], [1.353, 2.595, 6.219], [1.678, 6.194, 6.209], [4.301, 1.062, 6.23], [4.602, 4.677, 6.254], [0.863, 0.691, 6.952], [4.804, 2.914, 7.029], [3.145, 5.46, 7.249], [0.492, 5.459, 7.806], [2.171, 2.88, 8.004], [3.551, 0.726, 8.053], [1.633, 1.023, 8.612], [1.974, 4.656, 8.714], [4.379, 6.232, 8.787], [4.069, 2.527, 8.795], [3.843, 4.322, 9.471], [2.485, 6.604, 9.496], [0.275, 1.817, 9.626], [1.208, 4.374, 10.479], [2.95, 1.874, 10.634], [5.08, 6.488, 10.667], [1.238, 2.543, 11.07], [1.619, 6.32, 11.133], [4.463, 4.742, 11.172], [0.721, 0.781, 12.018], [4.912, 3.124, 12.024], [3.998, 1.217, 12.078], [2.982, 5.451, 12.124], [1.417, 1.086, 13.949], [3.65, 5.9, 13.973], [5.264, 3.517, 14.02], [4.031, 1.035, 14.641], [0.912, 5.885, 14.684], [2.494, 3.446, 14.688], [2.815, 7.085, 16.171], [0.593, 2.214, 16.181], [4.359, 4.666, 16.189], [1.727, 4.675, 16.931], [3.282, 2.256, 16.935], [5.501, 7.091, 16.941], [3.597, 5.885, 18.525], [5.157, 3.457, 18.524], [1.389, 1.037, 18.524], [4.048, 1.038, 19.274], [0.936, 5.883, 19.279], [2.494, 3.461, 19.273], [2.82, 7.093, 20.824], [4.38, 4.663, 20.818], [0.607, 2.249, 20.812], [3.271, 2.25, 21.575], [5.486, 7.094, 21.576], [1.722, 4.67, 21.576]]}, "structure_relaxed_in_r2scan": {"lattice_angstrom": [[5.325, 0.0, 0.0], [0.659, 7.264, 0.0], [1.012, 2.632, 38.624]], "species": ["Os", "Os", "Os", "Os", "Os", "Os", "Os", "Os", "Os", "Os", "Os", "Os", "Ga", "Ga", "O", "O", "O", "O", "O", "O", "Ga", "Ga", "Ga", "Ga", "O", "O", "O", "O", "O", "O", "Ga", "Ga", "Ga", "Ga", "O", "O", "O", "O", "O", "O", "Ga", "Ga", "Ga", "Ga", "O", "O", "O", "O", "O", "O", "Ga", "Ga", "Ga", "Ga", "O", "O", "O", "O", "O", "O", "Ga", "Ga", "Ga", "Ga", "O", "O", "O", "O", "O", "O", "Ga", "Ga", "Ga", "Ga", "O", "O", "O", "O", "O", "O", "Ga", "Ga", "Ga", "Ga", "O", "O", "O", "O", "O", "O", "Ga", "Ga", "Ga", "Ga", "O", "O", "O", "O", "O", "O", "Ga", "Ga", "Ga", "O", "O", "Ga", "O", "Os", "Os", "Os", "Os", "Os", "Os", "Os", "Os", "Os", "Os", "Os", "Os", "Os", "Os", "Os", "Os", "Os", "Os", "Os", "Os", "Os", "Os", "Os", "Os"], "cartesian_positions_angstrom": [[2.638, 3.27, -15.6], [4.186, 0.836, -15.59], [1.054, 5.718, -15.589], [3.606, 5.651, -14.806], [5.185, 3.177, -14.792], [1.396, 0.78, -14.788], [1.743, 4.399, -13.378], [3.293, 1.941, -13.353], [5.476, 6.839, -13.33], [4.553, 4.56, -12.619], [2.982, 6.929, -12.534], [0.815, 2.076, -12.539], [2.06, 4.668, -11.028], [3.838, 2.26, -10.994], [2.479, 6.482, -10.66], [3.919, 4.162, -10.584], [0.326, 1.876, -10.596], [2.912, 1.683, -9.53], [5.284, 6.523, -9.425], [1.268, 4.27, -9.424], [4.71, 4.755, -8.829], [1.756, 6.296, -8.803], [1.383, 2.491, -8.75], [4.289, 0.877, -8.579], [4.832, 2.906, -8.049], [0.904, 0.741, -7.968], [3.188, 5.479, -7.838], [0.502, 5.426, -7.172], [2.171, 2.909, -6.988], [3.556, 0.687, -6.886], [1.951, 4.671, -6.25], [4.059, 2.616, -6.286], [4.365, 6.162, -6.212], [1.672, 1.064, -6.19], [3.858, 4.348, -5.486], [2.451, 6.541, -5.481], [5.493, 1.829, -5.262], [2.829, 1.823, -4.696], [1.202, 4.343, -4.489], [5.116, 6.545, -4.474], [1.357, 2.582, -3.738], [4.298, 1.05, -3.738], [4.627, 4.682, -3.738], [1.687, 6.214, -3.738], [0.873, 0.713, -2.982], [4.781, 2.919, -2.982], [3.157, 5.448, -2.76], [5.819, 5.448, -2.225], [3.536, 0.713, -2.003], [2.119, 2.919, -2.003], [4.349, 6.214, -1.246], [1.965, 4.682, -1.246], [1.635, 1.05, -1.246], [4.019, 2.582, -1.246], [3.865, 4.345, -0.489], [2.449, 6.551, -0.489], [5.49, 1.816, -0.267], [2.827, 1.816, 0.267], [1.203, 4.345, 0.489], [5.111, 6.551, 0.489], [1.357, 2.582, 1.246], [4.298, 1.05, 1.246], [4.627, 4.682, 1.246], [1.687, 6.214, 1.246], [0.873, 0.713, 2.003], [4.781, 2.919, 2.003], [3.157, 5.448, 2.225], [0.494, 5.448, 2.76], [3.536, 0.713, 2.982], [2.119, 2.919, 2.982], [4.349, 6.214, 3.738], [1.965, 4.682, 3.738], [1.635, 1.05, 3.738], [4.019, 2.582, 3.738], [3.86, 4.344, 4.505], [2.448, 6.55, 4.49], [5.491, 1.824, 4.716], [2.829, 1.817, 5.264], [1.2, 4.355, 5.488], [5.098, 6.552, 5.492], [1.355, 2.593, 6.223], [1.679, 6.203, 6.213], [4.304, 1.065, 6.232], [4.606, 4.673, 6.25], [0.875, 0.704, 6.948], [4.8, 2.909, 7.006], [3.146, 5.458, 7.21], [0.492, 5.455, 7.773], [2.171, 2.895, 7.971], [3.553, 0.721, 8.014], [1.645, 1.045, 8.638], [1.974, 4.657, 8.706], [4.372, 6.233, 8.762], [4.057, 2.522, 8.802], [3.843, 4.335, 9.435], [2.471, 6.586, 9.443], [0.269, 1.84, 9.608], [1.198, 4.376, 10.468], [2.903, 1.831, 10.469], [5.086, 6.508, 10.597], [1.235, 2.539, 11.092], [1.628, 6.301, 11.102], [4.503, 4.734, 11.144], [0.756, 0.758, 11.956], [4.848, 3.072, 11.949], [3.98, 1.104, 11.937], [3.036, 5.494, 12.054], [1.452, 1.115, 13.863], [3.677, 5.914, 13.889], [5.265, 3.507, 13.922], [4.002, 0.986, 14.548], [0.854, 5.812, 14.605], [2.428, 3.412, 14.6], [2.738, 7.065, 16.068], [0.556, 2.175, 16.088], [4.306, 4.644, 16.089], [1.754, 4.692, 16.846], [3.312, 2.279, 16.848], [5.511, 7.116, 16.853], [3.607, 5.885, 18.414], [5.166, 3.464, 18.417], [1.398, 1.037, 18.412], [4.03, 1.015, 19.18], [0.919, 5.864, 19.181], [2.479, 3.438, 19.173], [2.807, 7.074, 20.724], [4.358, 4.648, 20.712], [0.589, 2.231, 20.71], [3.272, 2.252, 21.475], [5.494, 7.089, 21.476], [1.728, 4.674, 21.473]]}}], "run_times": ["structure search with the learned potential PET-MAD, 2 runs (128 to 131 atoms): 390 to 798 s each on 16 vCPUs (AMD EPYC, Intel Xeon).", "r²SCAN relaxation in our DFT code, 2 runs (128 to 131 atoms): 246 to 279 s each on 16 vCPUs (AMD EPYC).", "r²SCAN single point in our DFT code (128 atoms): 595 s on 16 vCPUs (AMD EPYC).", "r²SCAN single point in our DFT code (131 atoms): 205 s on 16 vCPUs (AMD EPYC)."]}